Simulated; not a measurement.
{"formula": "CsLu7Se11", "space_group": "Cmce", "property": "a calculation that gave no result", "of": "relaxed structure and ground state", "method": {"name": "r²SCAN", "program": "ABINIT 10.8.3", "in_general": "The crystal is relaxed with density functional theory in ABINIT, a plane-wave PAW code, using r²SCAN, a meta-GGA functional, with spin. DFT starts from a learned potential's guess (PET-MAD or PET-OMat) where that lies near the starting structure, and from the starting structure too where the guess goes far. A few collinear magnetic orders are tried wherever a moment survives, and the relaxation keeps the starting symmetry unless such an order lowers it. All this is at 0 K, for perfectly ordered crystals, without zero-point energy, spin–orbit coupling, a Hubbard U or long-range dispersion forces. ABINIT's PAW files are the JTH set, which was made with PBE."}, "notes": ["Its times may leave out other runs that it had begun."], "structure": {"relaxed_in": null, "starting_structure": "a measured one from the Crystallography Open Database", "before_relaxation": {"space_group": "Cmce", "cell": {"a": 15.849, "b": 13.858, "c": 19.509}, "sites": [["Cs", "8f", 0, 0.0869, 0.0931], ["Lu", "8c", 0.25, 0.25, 0], ["Lu", "8d", 0.3752, 0, 0], ["Lu", "8f", 0, 0.0953, 0.6754], ["Lu", "16g", 0.1266, 0.1742, 0.3281], ["Lu", "16g", 0.2456, 0.0816, 0.8405], ["Se", "8e", 0.25, 0.2606, 0.25], ["Se", "8f", 0, 0.0756, 0.4104], ["Se", "8f", 0, 0.237, 0.2459], ["Se", "16g", 0.1244, 0.1634, 0.5818], ["Se", "16g", 0.1264, 0.1703, 0.9175], ["Se", "16g", 0.1288, 0.0015, 0.7468], ["Se", "16g", 0.2468, 0.0861, 0.417]]}}, "notes_on_the_results": {"notes": ["It was stopped before it finished."]}, "run_times": {"this_calculation": ["The learned potential PET-MAD, first guess at the structure, which DFT may not use (76 atoms): 16 s on 4 vCPUs (AMD EPYC).", "ABINIT, r²SCAN single point, unfinished (76 atoms, 4 k-points, spin-polarised, light settings): 8.0 h on 16 vCPUs (AMD EPYC).", "Together these used 128 vCPU-hours."]}}